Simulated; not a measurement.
{"formula": "NaCo2CrF8", "space_group": "Cmmm", "property": "effective masses", "method": {"name": "r²SCAN+U without spin–orbit coupling or phonons, as the bare bands' conductivity masses, averaged over each edge's carriers at 300 K", "program": "The DFT code and BoltzTraP2 26.3.1"}, "notes": ["A carrier's mass is the harmonic mean over directions.", "The distance to the next band is the least at one k-point, among the states within 0.1 eV of the edge.", "The moments are held in their order, which a real crystal may have lost at 300 K. Another order, even of nearly the same energy, can halve or double a heavy mass.", "Values are capped at 50 mₑ. A heavier mass is only rough, and the interpolation's noise can make it far too light.", "These masses can depend strongly on the U, and with the same U two codes differed by a quarter in one of our tests. Real carriers in such a crystal may hop as small polarons, which are left out.", "The remaining notes are on the crystal's structure and ground state.", "In our tests on five chlorides and bromides, the gap in r²SCAN with a U was up to 1.5 eV too narrow. We have tested no fluoride, whose gap may be several eV too narrow.", "r²SCAN+U can choose the wrong magnetic order, or give one to a crystal that really has none."], "caution": "Some of these results are doubtful; see the notes after them.", "values": {"electron_mass_mₑ": 2.9, "electron_masses_by_direction_mₑ": {"along b": 1.3, "along a": 3.6, "along c": "over 50"}, "electron_density_of_states_mass_mₑ": 3.6, "effective_density_of_conduction_states_at_300_K_per_cm3": 1.7e+20, "distance_to_the_next_conduction_band_of_its_spin_eV": 0.37, "hole_mass_mₑ": 18, "hole_masses_by_direction_mₑ": {"along a": 7.1, "along b": 35, "along c": "over 50"}, "hole_density_of_states_mass_mₑ": 16, "effective_density_of_valence_states_at_300_K_per_cm3": 1.6e+21, "distance_to_the_next_valence_band_of_its_spin_eV": 0.04}, "structure": {"cell": {"a": 6.671, "b": 6.698, "c": 6.404}, "sites": [["Na", "2a", 0, 0, 0], ["Co", "4l", 0, 0.5, 0.2488], ["Cr", "2d", 0, 0, 0.5], ["F", "4i", 0, 0.3175, 0], ["F", "4j", 0, 0.2921, 0.5], ["F", "8o", 0.1968, 0, 0.2837]], "relaxed_in": "r²SCAN+U (U = 2.3 eV on Co and 1 eV on Cr)", "starting_structure": "a calculated one from the Alexandria database"}, "ground_state": {"method": "r²SCAN+U", "program": "dft", "energy_above_hull_meV_per_atom": 24, "magnetic_order": "antiferromagnetic", "kind_of_order_is_decided_in_this_method": false}, "notes_on_the_results": {"notes": ["Electrons: 1.32 mₑ along b, 3.58 along a and over 100000 along c, with a harmonic mean of 2.89. Their density-of-states mass, with all bands and valleys, is 3.58 mₑ. At the edge's own wavevector, the next band of its spin lies 0.76 eV higher. Among the states within 0.1 eV of the edge, that vertical distance falls to about 0.37 eV.", "Holes: 7.12 mₑ along a, 34.6 along b and 9800 along c, with a harmonic mean of 17.7. Their density-of-states mass, with all bands and valleys, is 16.0 mₑ. At the edge's own wavevector, the next band of its spin lies 0.13 eV lower. Among the states within 0.1 eV of the edge, that vertical distance falls to about 0.04 eV.", "The magnetic cell is twice as large as the crystal's primitive cell. That folds the bands, so the next band can be the same one, brought from another wavevector.", "The remaining notes are on the crystal's structure and ground state.", "The magnetic order is undecided, since the lowest states are too close to rank with confidence.", "The gap depends on the order: in r²SCAN+U and on the same k-points, another state, with a net moment of 3.0 μB per formula unit, has a gap that is 0.15 eV wider."], "on_the_method": {"known_error": "We have no test on magnets or on bands as narrow as its holes', whose masses depend strongly on the functional and the U, and whose real carriers often hop as small polarons."}}, "run_times": {"this_property": ["r²SCAN+U single point with band energies, 4 runs (24 atoms, 128 k-points, spin-polarised): from 15 s (bands at 46 k-points) to 2.7 min (bands at 320 k-points) on 16 vCPUs, summing to 6.0 min.", "BoltzTraP2, band interpolation and Boltzmann transport (24 atoms, 12 bands, 174 irreducible k-points): 4 s on 4 vCPUs (AMD EPYC).", "Together these used 97 vCPU-minutes."]}}